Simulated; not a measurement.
{"formula": "ScIn(AsO4)2", "space_group": "I-4m2", "property": "surface energy and band edges", "of": {"face": "(1 0 0)", "termination": "2 O, with ScInAs2O4 at 1.26 Å beneath it as cut"}, "method": {"name": "r²SCAN on a slab, with HSE06 for the band edges that are marked so", "program": "dft", "known_error": "In our tests on ten faces, ionisation energies were on average 0.4 eV off in HSE06 and 0.8 in r²SCAN, and up to 1.1 and 1.7 too low (MgO), and seven faces' affinities 0.3 and 0.4 eV off on average, and up to 0.9 and 1.2; the surface energy is untested."}, "notes": ["The band edges are the crystal's own, and leave out the face's states in the gap.", "The cut breaks 4.8 In–O (2.19 Å) and 4.8 Sc–O (2.16 Å) bonds per nm², for the two new faces together.", "The slab is bare and stoichiometric. A learned potential (PET-OMat) chose its cut and starting positions, from which r²SCAN relaxed it, with its middle held. A reconstruction may have been missed.", "The remaining notes are on the crystal's structure and ground state.", "The gap in r²SCAN is typically 20 to 30% too narrow, by our tests."], "values": {"surface_energy_J_per_m2": 0.64, "ionisation_energy_eV": 8.43, "electron_affinity_eV": 4.75, "ionisation_energy_hse06_eV": 9.31, "electron_affinity_hse06_eV": 4.45, "gap_at_face_eV": 3.32, "filled_surface_states_above_valence_top_eV": 0.36, "tensile_surface_stress_averaged_over_directions_N_per_m": 2.1, "outer_atoms_move_out_from_slab_middle_A": {"O": -0.01}}, "structure": {"cell": {"a": 6.783, "c": 6.158}, "sites": [["Sc", "2a", 0, 0, 0], ["In", "2c", 0, 0.5, 0.25], ["As", "2b", 0, 0, 0.5], ["As", "2d", 0, 0.5, 0.75], ["O", "8i", 0.1831, 0, 0.6855], ["O", "8i", 0.3123, 0, 0.0701]], "relaxed_in": "r²SCAN", "starting_structure": "a calculated one from the Alexandria database", "slab": {"atoms": 72, "thickness_A": 20.3, "surface_cell": {"a": 6.16, "b": 6.78, "gamma": 90.0}}}, "ground_state": {"method": "r²SCAN", "program": "dft", "energy_above_hull_meV_per_atom": 15, "magnetic_order": "none"}, "run_times": {"this_property": ["The learned potential PET-OMat, first guess at the structure, which DFT may not use (12 atoms): 10 s on 4 vCPUs (AMD EPYC).", "The learned potential PET-OMat, screening and relaxations of candidate slabs, 3 runs (at most 128 atoms): from 3.1 min (1 face) to 9.5 min (13 faces) on 16 vCPUs (AMD EPYC), summing to 16 min.", "r²SCAN relaxation in a fixed cell, 6 runs (9 k-points, cell with vacuum): from 17 s (36 atoms, 6 steps) to 24 s (60 atoms, 6 steps) on 16 vCPUs, summing to 2.1 min.", "r²SCAN single point, 7 runs: from 7 s (12 atoms, 96 k-points) to 42 s (48 atoms, 12 k-points, cell with vacuum) on 4 vCPUs (AMD EPYC), summing to 2.4 min.", "r²SCAN single point, 7 runs (cell with vacuum): from 12 s (36 atoms, 16 k-points) to 28 s (72 atoms, 12 k-points) on 16 vCPUs, summing to 2.3 min.", "r²SCAN single point with band energies, 3 runs (cell with vacuum): from 49 s (60 atoms, 16 k-points, bands at 24 k-points) to 69 s (72 atoms, 12 k-points, bands at 16 k-points) on 16 vCPUs (AMD EPYC), summing to 2.9 min.", "r²SCAN single point with band energies, 2 runs (12 atoms, bands at 1 k-point): 4 s (32 k-points) and 4 s (45 k-points) on 4 vCPUs (AMD EPYC).", "HSE06 single point with band energies (12 atoms, 32 k-points, bands at 1 k-point): 12 s on 16 vCPUs (AMD EPYC).", "HSE06 single point, 3 runs (cell with vacuum): from 28 s (48 atoms, 4 k-points) to 48 s (36 atoms, 9 k-points) on 16 vCPUs (AMD EPYC), summing to 2.0 min.", "Together these used 7.1 vCPU-hours.", "These runs were for 3 cuts of its faces together."]}}